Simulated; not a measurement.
{"formula": "MgCoF4", "space_group": "I4_1md", "property": "phonon spectrum", "method": {"name": "harmonic phonons by finite displacements in r²SCAN+U", "program": "The DFT code for the forces and phonopy 4.13 for the interpolation, with our own scripts for the force constants and sums", "known_error": "In our tests of r²SCAN on magnetic insulators, mostly with a U, the highest optical frequency at Γ, without any longitudinal shift, was typically 1% from the measured one and at worst 35% (17 crystals), and the entropy, which lacks the spins' part, up to 22% too low (4)."}, "notes": ["The force constants are from frozen waves at 4 distinct wavevectors, on a superlattice that is at least 11 Å across.", "The LO–TO splitting is from Born charges and ε∞ found by perturbation theory with PBEsol+U, on the crystal as relaxed in PBEsol+U, with a U of 3.32 eV on Co, so the longitudinal modes and the highest frequency are less sure than the rest.", "The optical frequencies at Γ are without the shift of the longitudinal modes.", "The sums over the modes are given whether or not the crystal survives to each temperature, and leave out anharmonicity, thermal expansion and the spins' part.", "An instability between the calculated wavevectors could be missed, as could a weak one to a uniform strain.", "The Debye temperature is that of a Debye spectrum with the same mean frequency, and can lie far from the usual one, which rests on the sound waves.", "The dispersion's lines are in the reciprocal axes of the conventional cell, and run from Γ up to the wave that doubles the primitive cell. A point with * is interpolated, which is least sure for the lowest branches, and can make a real mode imaginary. At ζ = 0 the longitudinal modes have their shift for that direction.", "Wavevectors q are in the reciprocal axes of the conventional cell.", "The remaining notes are on the crystal's structure and ground state.", "In our tests on five chlorides and bromides, the gap in r²SCAN with a U was up to 1.5 eV too narrow. We have tested no fluoride, whose gap may be several eV too narrow.", "r²SCAN+U can choose the wrong magnetic order, or give one to a crystal that really has none."], "structure": {"cell": {"a": 6.591, "c": 6.232}, "sites": [["Mg", "4a", 0, 0, 0], ["Co", "4a", 0, 0, 0.4971], ["F", "8b", 0, 0.1953, 0.7554], ["F", "8b", 0, 0.1979, 0.2411]], "relaxed_in": "r²SCAN+U (U = 2.3 eV on Co)", "starting_structure": "a calculated one from the Alexandria database"}, "values": {"has_imaginary_modes": false, "highest_frequency_cm-1": 572, "optical_frequencies_at_gamma_cm-1": [71, 105, 105, 174, 174, 176, 191, 191, 215, 215, 255, 255, 266, 282, 282, 306, 314, 353, 358, 358, 367, 376, 376, 393, 411, 411, 414, 417, 443, 443, 488, 496, 523], "highest_longitudinal_frequency_at_gamma_cm-1": 572, "frequencies_at_zone_boundary_cm-1": {"q = (0, 0, 1)": [81, 81, 128, 128, 163, 163, 166, 166, 187, 187, 204, 204, 204, 204, 215, 215, 284, 284, 323, 323, 361, 361, 389, 389, 395, 395, 400, 400, 417, 417, 449, 449, 488, 488, 504, 504], "q = (1/2, 0, 1/2)": [96, 107, 121, 131, 135, 137, 160, 176, 188, 195, 205, 210, 218, 219, 243, 258, 283, 295, 303, 325, 328, 331, 336, 353, 371, 379, 396, 417, 420, 435, 455, 469, 482, 499, 516, 548], "q = (1/2, 1/2, 0)": [115, 115, 123, 123, 140, 140, 172, 172, 182, 182, 191, 191, 214, 214, 252, 252, 288, 288, 311, 311, 322, 322, 356, 356, 373, 373, 426, 426, 428, 428, 434, 434, 489, 489, 551, 551]}, "dispersion_cm-1": {"(ζ, 0, 0)": {"ζ = 0": [0, 0, 0, 71, 105, 105, 173, 174, 176, 191, 214, 215, 216, 255, 266, 275, 282, 282, 306, 314, 353, 358, 359, 367, 376, 383, 393, 411, 411, 414, 417, 443, 488, 496, 523, 571], "ζ = 1/2*": [51, 83, 116, 134, 141, 149, 158, 177, 180, 182, 190, 197, 207, 232, 245, 248, 284, 286, 307, 323, 335, 351, 365, 366, 383, 384, 404, 410, 412, 423, 445, 446, 489, 495, 521, 552], "ζ = 1": [81, 81, 128, 128, 163, 163, 166, 166, 187, 187, 204, 204, 204, 204, 215, 215, 284, 284, 323, 323, 361, 361, 389, 389, 395, 395, 400, 400, 417, 417, 449, 449, 488, 488, 504, 504]}, "(ζ, ζ, 0)": {"ζ = 0": [0, 0, 0, 71, 105, 105, 173, 174, 176, 191, 214, 215, 216, 255, 266, 275, 282, 282, 306, 314, 353, 358, 359, 367, 376, 383, 393, 411, 411, 414, 417, 443, 488, 496, 523, 571], "ζ = 1/4*": [60, 83, 96, 101, 124, 125, 157, 176, 180, 189, 202, 203, 210, 241, 254, 271, 284, 285, 304, 318, 335, 343, 359, 365, 373, 377, 411, 414, 418, 424, 425, 439, 491, 493, 532, 566], "ζ = 1/2": [115, 115, 123, 123, 140, 140, 172, 172, 182, 182, 191, 191, 214, 214, 252, 252, 288, 288, 311, 311, 322, 322, 356, 356, 373, 373, 426, 426, 428, 428, 434, 434, 489, 489, 551, 551]}, "(0, 0, ζ)": {"ζ = 0": [0, 0, 0, 71, 105, 105, 173, 174, 176, 191, 191, 215, 215, 255, 255, 266, 282, 282, 307, 314, 358, 358, 367, 371, 376, 376, 398, 411, 411, 417, 443, 443, 487, 488, 523, 572], "ζ = 1/2*": [93, 93, 117, 117, 124, 155, 155, 168, 174, 176, 190, 190, 211, 240, 251, 279, 279, 286, 321, 321, 341, 341, 374, 374, 374, 383, 404, 418, 418, 418, 434, 434, 491, 491, 510, 553], "ζ = 1": [81, 81, 128, 128, 163, 163, 166, 166, 187, 187, 204, 204, 204, 204, 215, 215, 284, 284, 323, 323, 361, 361, 389, 389, 395, 395, 400, 400, 417, 417, 449, 449, 488, 488, 504, 504]}}, "density_of_states": {"bin_width_cm-1": 40, "percent_of_modes": [0, 1, 6, 11, 13, 8, 6, 9, 10, 10, 9, 4, 7, 4, 0]}, "mean_frequency_cm-1": 297, "mean_frequency_by_element_cm-1": {"Mg": 343, "Co": 223, "F": 305}, "debye_temperature_of_the_mean_frequency_K": 571, "widest_gap_cm-1": 0, "zero_point_energy_meV_per_atom": 55.3, "vibrational_free_energy_meV_per_atom": {"50 K": 55, "100 K": 54, "200 K": 44, "298 K": 27, "600 K": -66, "1000 K": -247}, "vibrational_entropy_J_per_K_mol_atoms": {"50 K": 0.9, "100 K": 4.6, "200 K": 13.5, "298 K": 21.1, "600 K": 36.9, "1000 K": 49.2}, "isochoric_heat_capacity_J_per_K_mol_atoms": {"50 K": 2.6, "100 K": 8.6, "200 K": 17.1, "298 K": 20.7, "600 K": 23.7, "1000 K": 24.5}, "isochoric_specific_heat_at_298_K_J_per_g_K": 0.779, "mean_on_site_force_constant_N_per_m": {"Mg": 191, "Co": 217, "F": 122}, "rms_displacement_along_one_axis_at_298_K_Å": {"Mg": 0.08, "Co": 0.078, "F": 0.099}, "rms_displacement_along_one_axis_at_0_K_Å": {"Mg": 0.05, "Co": 0.041, "F": 0.061}, "rms_displacement_by_axis_at_298_K_Å": {"Mg": {"c": 0.073, "perpendicular to c": 0.083}, "Co": {"c": 0.069, "perpendicular to c": 0.081}, "F": {"c": 0.086, "perpendicular to c": 0.105}}}, "ground_state": {"method": "r²SCAN+U", "program": "dft", "energy_above_hull_meV_per_atom": 2, "magnetic_order": "antiferromagnetic"}, "notes_on_the_results": {"notes": ["The zone's boundary is listed only where a wave doubles the cell. The softest mode there has 58% of its kinetic energy on Co, 29% on F and 13% on Mg, and moves the atoms mostly perpendicular to c. Co moves furthest.", "The spectrum has no gap wider than 6 cm⁻¹.", "The forces are those of its calculated antiferromagnetic order at 0 K."]}, "run_times": {"this_property": ["r²SCAN+U single point, 13 runs (12 atoms, 4×4×4 k-mesh, spin-polarised): 18 to 53 s each on 4 vCPUs (AMD EPYC), summing to 9.4 min.", "r²SCAN+U single point, 37 runs (24 atoms, 32 k-points, spin-polarised): 18 to 39 s each on 16 vCPUs (AMD EPYC), summing to 17 min.", "PBEsol+U single point, 5 runs (12 atoms, spin-polarised): from 8 s (32 k-points, light settings) to 24 s (256 k-points) on 4 vCPUs (AMD EPYC), summing to 66 s.", "PBEsol+U search for the lowest filling of the orbitals, 2 runs (12 atoms, 3×3×3 k-mesh, spin-polarised, light settings): 7 to 78 s each on 4 vCPUs (AMD EPYC).", "PBEsol+U relaxation (12 atoms, 4×4×4 k-mesh, spin-polarised, 5 steps): 21 s on 4 vCPUs (AMD EPYC).", "PBEsol+U single point with band energies (12 atoms, 256 k-points, bands at 95 k-points, spin-polarised): 14 s on 16 vCPUs (AMD EPYC).", "PBEsol+U single point with band energies (12 atoms, 256 k-points, bands at 26 k-points, spin-polarised): 27 s on 4 vCPUs (AMD EPYC).", "PBEsol+U DFPT permittivity and Born charges with their ground state (12 atoms, 4×4×4 k-mesh, further k-points of its own for the field's response, spin-polarised): 37 s on 16 vCPUs (AMD EPYC).", "phonopy, phonon spectrum and thermal properties from given force constants (12 atoms): 3 s on 4 vCPUs (AMD EPYC).", "phonopy, phonon density of states from given force constants (12 atoms): 3 s on 4 vCPUs (AMD EPYC).", "phonopy, phonon dispersion from given force constants (12 atoms): 2 s on 4 vCPUs (AMD EPYC).", "Together these used 5.7 vCPU-hours."]}}